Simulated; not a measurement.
{"fragment": "Zn(C2H5)2", "formula": "ZnC4H10", "covered_by": "F*, 10 in the cell, or 9.9 a nm²", "face": "Rh(111)", "about": "Part of a network of reactions for the thermal atomic layer deposition of Rh on itself. The slab was cut from the crystal at rev-vdW-DF2's lattice (a = 3.811 Å), and is 6.6 Å thick, with its lowest 50% of atoms held. In rev-vdW-DF2's tests of this slab with Cl, CO and an adatom, a finer k-mesh than the energies' moved an energy of adsorption by up to 0.01 eV (0.6%), a wider cell (where the site was the same) by 0.04 eV (2.1%), and more held layers by 0.06 eV (3.0%), where the percentages are of those energies' mean size. The clean slab has no moment in rev-vdW-DF2, but r²SCAN+rVV10 has a magnetic state that is 3 meV an atom lower, which isn't used.", "method": "Plane-wave PAW DFT in our DFT code. rev-vdW-DF2 made the structures and vibrations, from starts that learned potentials proposed, and r²SCAN+rVV10, optB88-vdW and RPBE are single points on those structures. optB88-vdW is close kin to rev-vdW-DF2, so their agreement shows little. RPBE has no dispersion, so it binds large fragments too weakly, to the slab and to each other. A star marks what is adsorbed. Energies are electronic, with no zero-point energy unless they say so. PET-MAD ran with D3 dispersion. The slab is Rh64, with its lowest 32 atoms held, in a cell of 1.01 nm² by 25 Å, with a dipole correction. Its k-mesh is 2×2 shifted for structures and 3×3 shifted for energies, which are extrapolated from a Gaussian smearing of 0.2 eV. Each energy had a search for lower electronic states. rev-vdW-DF2's also tested for a magnet, and the other methods have spin only where it found one. In a bond or a structure the slab's atoms are marked (s) and the layer's (l), and z is from the slab's highest atom under the layer alone. Atoms count as bonded within 1.22 times the sum of their covalent radii plus 0.1 Å, and hollows of different stacking aren't told apart. The layer's copies are spectators, and whatever the equation names is added to them. Every structure has that same count, which stay whole on the slab but are arranged anew, and its energy is taken against the layer alone, as its own search arranged it, which needn't be the lowest way. What is added can squeeze the spectators into the rest of a small cell, which can cost more than on a wide face at this coverage. Only a metal atom that is added, bare or in a complex, may bond to spectators, and not if one of its ligands is their like. Any other bond to one counts as another species, and so as another step. Whether such a layer would form, or last at a process's temperature, isn't tested here.", "the_layer_alone_in_rev-vdW-DF2": {"copies_by_their_bonds": {"F to 2 Rh": 4, "F to 1 Rh": 3, "F to 3 Rh": 3}}, "known_errors": ["Against 9 binding energies of H, O and small molecules on Ru, Rh and Ir, derived from measurements, the mean absolute error was 0.33 eV (29% of the mean size) in rev-vdW-DF2, 0.49 (43%) in r²SCAN+rVV10, 0.33 (29%) in optB88-vdW and 0.29 (25%) in RPBE. In rev-vdW-DF2, all of them were too strong. RPBE's error is mostly that of NH₃ and two alkanes, which it binds too weakly or not at all. In rev-vdW-DF2, 7 differences between them of over 0.2 eV (0.61 on average) were 25% off, and 100% had the right sign. So rev-vdW-DF2 missed our pass mark (0.2 eV and 25%, with differences under 50% off and 85% right in sign). Trends between faces are barely tested. No measured case had a halogen, a precursor or a large ligand, or was on Mo or a compound.", "In all 26 whole reactions that were checked against tabulated enthalpies (of metal halides, carbonyls and RuO₄), all four methods put the way from the gaseous precursor to the film too far uphill, by a mean 1.6 to 1.9 eV a molecule (47% to 57% of the mean size). Their spread doesn't show this error, and how it's shared among the steps is unknown.", "That check is of clean faces. Among spectators only two values were checked, water's binding among O on Ru and CO's barrier to burning among O on Rh (with 0.44 of a layer, against the measured 0.5), and the mean absolute error was 0.18 eV (20% of the mean size) in rev-vdW-DF2, 0.33 (37%) in r²SCAN+rVV10, 0.18 (21%) in optB88-vdW and 0.27 (30%) in RPBE. These are too few for a pass.", "A lower arrangement may exist. A fragment that is no step's reactant has seldom had such a start.", "Of 161 random states and tops on covered faces, a search twice as long from another seed found one lower by over 0.1 eV for 29 (18%), by 1.12 eV at most, and only a higher one for 25. It found one for 1 of the 2 that had none.", "In 14 random cases with no spin in the narrower cells, VASP's r²SCAN+rVV10 gave the saddles' heights over their two ends within 0.008 eV of this program's on average (1.0% of their mean size), and 0.04 eV at worst."], "search": "The learned potential PET-MAD relaxed 56 starts, and then 32 changes to the lowest. The starts brought the free molecule down onto the layer or into a hole in it, or took its poses from the clean face, so a lower form may lie behind a barrier. Some were set aside, as it broke up (35 starts); a spectator rose out of contact with the slab (1 start). Another learned potential relaxed the lowest again. DFT relaxed 3 of the proposed structures.", "outcome": "No minimum was found in which it and the layer both stay whole, with no bond between them that would count as another species. In rev-vdW-DF2 the lowest of the starts that broke gave Zn* + CH3CH2CH2CH3*.", "run_times": ["a search for a fragment's layers with the learned potential PET-MAD (88 atoms): 1,709 s on 16 vCPUs (AMD EPYC).", "anneals by molecular dynamics, and relaxations with a learned potential, and not DFT (74 atoms): 104 s on one shared H100.", "relaxations with a learned potential, and not DFT, 2 runs (74 to 89 atoms): 1 s each on one shared H100.", "rev-vdW-DF2 relaxation of a slab in our DFT code, 7 runs (74 to 89 atoms): 43 to 444 s each on 16 vCPUs (AMD EPYC).", "rev-vdW-DF2 single point on a slab in our DFT code, with a search for lower electronic states, 3 runs (74 atoms): 21 to 682 s each on 16 vCPUs (AMD EPYC, Intel Xeon).", "a search for a fragment's poses with the learned potential PET-MAD (79 atoms): 1,550 s on 16 vCPUs (AMD EPYC).", "a search for a fragment's poses among spectators with the learned potential PET-MAD (89 atoms): 793 s on 16 vCPUs (Intel Xeon).", "r²SCAN+rVV10 single point on a slab in our DFT code, with a search for lower electronic states (74 atoms): 402 s on 16 vCPUs (Intel Xeon).", "optB88-vdW single point on a slab in our DFT code, with a search for lower electronic states (74 atoms): 104 s on 16 vCPUs (Intel Xeon).", "RPBE single point on a slab in our DFT code, with a search for lower electronic states (74 atoms): 83 s on 16 vCPUs (Intel Xeon)."]}